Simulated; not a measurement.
{"formula": "Sc4Ti3O12", "space_group": "P1", "property": "spin–orbit splittings at the band edges", "method": {"name": "r²SCAN with spin–orbit coupling", "program": "dft", "known_error": "In our tests on 11 semiconductors with no atom heavier than tellurium, r²SCAN's split-off energies were typically 5% under the measured ones (in Carrier and Wei, arXiv:cond-mat/0403409), while its gaps are usually too narrow, and its spin splittings have had only one test against measurement (Sakano et al., arXiv:1205.3005)."}, "notes": ["The bands, and so the gap, were made self-consistent with spin–orbit coupling, with no atom moved.", "Coordinates of k are in the reciprocal axes of the conventional cell.", "The remaining notes are on the crystal's structure and ground state.", "In a wide-gap oxide of Ti, V, Nb, Ta, Mo or W, the gap in r²SCAN is typically 0 to 15% below the measured edge of absorption, by our tests."], "structure": {"cell": {"a": 5.9, "b": 5.964, "c": 6.047, "alpha": 99.46, "beta": 99.46, "gamma": 99.24}, "sites": [["Sc", "1a", 0, 0, 0], ["Sc", "1a", 0.0886, 0.558, 0.2517], ["Sc", "1a", 0.5379, 0.2987, 0.1929], ["Sc", "1a", 0.6966, 0.8259, 0.48], ["Ti", "1a", 0.2371, 0.0823, 0.5354], ["Ti", "1a", 0.3799, 0.6952, 0.8723], ["Ti", "1a", 0.7578, 0.3969, 0.7301], ["O", "1a", 0.0672, 0.5952, 0.8982], ["O", "1a", 0.2058, 0.2609, 0.2992], ["O", "1a", 0.3013, 0.7736, 0.5581], ["O", "1a", 0.3523, 0.9964, 0.9845], ["O", "1a", 0.4299, 0.3696, 0.7609], ["O", "1a", 0.4641, 0.6295, 0.1806], ["O", "1a", 0.5732, 0.1259, 0.4758], ["O", "1a", 0.7017, 0.7489, 0.8107], ["O", "1a", 0.8083, 0.2816, 0.0219], ["O", "1a", 0.8169, 0.5036, 0.4576], ["O", "1a", 0.967, 0.869, 0.2859], ["O", "1a", 0.9871, 0.1099, 0.6848]], "relaxed_in": "r²SCAN", "starting_structure": "a calculated one from the Alexandria database"}, "values": {"r²SCAN_gap_without_the_coupling_eV": 3.31, "r²SCAN_gap_with_the_coupling_eV": 3.31, "valence_top_at": "near k = (0, 0, 0.01)", "conduction_bottom_at": "zone-boundary point k = (0.5, 0, 0)", "valence_spin_splitting_meV": 0, "valence_spin_splitting_coefficient_α_eV_Å": "under 0.05", "conduction_spin_splitting_meV": 0, "conduction_spin_splitting_coefficient_α_eV_Å": "under 0.05"}, "ground_state": {"method": "r²SCAN", "program": "dft", "energy_above_hull_meV_per_atom": 16, "magnetic_order": "none"}, "notes_on_the_results": {"notes": ["Without the coupling, neither edge is a threefold level that lies clear of the other bands, so no split-off energy is given.", "Spins at the valence edge: the band's two branches lie within 1 meV of each other. Near Γ they have no splitting that is linear in k, or one with a coefficient under 0.05 eV Å.", "Spins at the conduction edge: the band's two branches lie within 1 meV of each other. Near the zone-boundary point k = (0.5, 0, 0) they have no splitting that is linear in k, or one with a coefficient under 0.05 eV Å."]}, "run_times": {"this_property": ["r²SCAN+SOC single point with band energies (19 atoms, 48 k-points, with a search for the band edges): 4.9 min on 16 vCPUs (AMD EPYC)."]}}